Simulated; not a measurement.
{"formula": "NbAs2", "space_group": "C2/m", "property": "plasma frequency and Fermi velocity", "method": {"name": "r²SCAN", "program": "The DFT code and BoltzTraP2 26.3.1", "known_error": "In our tests on 28 metals, its plasma frequencies missed the measured ones by 13% in the median and were mostly too high, most of all in the magnets Fe and FeSn, at 1.7 and 2.6 times the measured."}, "caution": "Some of these results are doubtful; see the notes after them.", "values": {"plasma_frequency_eV": null, "rms_fermi_velocity_1e5_m_per_s": null, "resistivity_times_mean_free_path_1e-16_ohm_m2": null}, "structure": {"cell": {"a": 9.375, "b": 3.416, "c": 7.841, "beta": 119.47}, "sites": [["Nb", "4i", 0.1573, 0, 0.1966], ["As", "4i", 0.1407, 0, 0.5286], ["As", "4i", 0.4052, 0, 0.1051]], "relaxed_in": "r²SCAN", "starting_structure": "a measured one from the Crystallography Open Database"}, "ground_state": {"method": "r²SCAN", "program": "dft", "energy_above_hull_meV_per_atom": 0, "magnetic_order": "none"}, "notes_on_the_results": {"notes": ["BoltzTraP2 interpolated the bands from 1440 irreducible k-points. The sums over the Fermi surface are at 300 K, without spin–orbit coupling. The plasma frequency is Drude's, unscreened. All electrons are taken to have one mean free path λ, which isn't calculated. Correlations that make electrons heavier are left out. The figures below failed a check, so they are only a guide, and aren't given as values.", "The plasma frequency is 1.10 eV at 4° from the normal to the ab plane, 0.96 along b and 0.81 at 4° from a, with a root mean square of 0.96. The root-mean-square velocity is 3.14 × 10⁵ m/s.", "The resistivity times λ is 153 × 10⁻¹⁶ Ω m² at 3° from the normal to the ab plane, 176 along b and 226 at 3° from a, with a harmonic mean of 180.", "These figures aren't settled: between the two densest k-meshes that were used, the lowest, the middle and the highest plasma frequency differ by 0.00, 0.04 and 0.20 eV, and their root mean square by 9%.", "These figures fail our check of the slopes at some points, where the interpolated ones are about 13% too shallow."]}, "run_times": {"this_property": ["r²SCAN single point with band energies, 5 runs (6 atoms, 432 k-points): from 5 s (bands at 320 k-points) to 17 s (bands at 1,440 k-points) on 16 vCPUs (AMD EPYC), summing to 43 s.", "BoltzTraP2, band interpolation and Boltzmann transport, 3 runs (6 atoms, 3 bands): from 3 s (221 irreducible k-points) to 9 s (1,440 irreducible k-points) on 4 vCPUs (Intel Xeon), summing to 15 s.", "Together these used 12 vCPU-minutes."]}}